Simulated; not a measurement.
{"formula": "Zn2TeSe", "space_group": "P-4m2", "property": "surface energy and band edges", "of": {"face": "(1 0 0)", "terminations": ["ZnTe, with ZnSe at 2.08 Å beneath it as cut", "ZnSe, with ZnTe at 2.08 Å beneath it as cut"]}, "method": {"name": "r²SCAN+rVV10 on a slab, with HSE06 for the band edges that are marked so", "program": "dft", "known_error": "In our tests on ten faces, ionisation energies were on average 0.4 eV off in HSE06 and 0.8 in r²SCAN, and up to 1.1 and 1.7 too low (MgO), and seven faces' affinities 0.3 and 0.4 eV off on average, and up to 0.9 and 1.2; the surface energy is untested."}, "notes": ["The cut breaks 4.1 Zn–Se (2.48 Å) and 4.1 Zn–Te (2.60 Å) bonds per nm², for the two new faces together.", "The slab's two sides differ, so its energy and stress are their means, and any pair of numbers is in the order of the terminations.", "The slab is bare and stoichiometric. A learned potential (PET-OMat) chose its cut and starting positions, from which r²SCAN+rVV10 relaxed it, with its middle held. A reconstruction may have been missed.", "The remaining notes are on the crystal's structure and ground state.", "The gap in r²SCAN+rVV10 is typically 20 to 30% too narrow, by our tests.", "With spin–orbit coupling a gap in r²SCAN+rVV10 is usually too narrow, so it needn't be nearer the real one than the gap without."], "caution": "The crystal's structure or ground state is in some doubt; see the notes after the results.", "values": {"mean_surface_energy_J_per_m2": 0.46, "ionisation_energy_eV": [5.56, 5.49], "electron_affinity_eV": [4.09, 4.02], "ionisation_energy_hse06_eV": [5.85, 5.75], "electron_affinity_hse06_eV": [3.87, 3.77], "mean_tensile_surface_stress_averaged_over_directions_N_per_m": 0.4, "outer_atoms_move_out_from_slab_middle_A": [{"Zn": -0.61, "Te": 0.27}, {"Zn": -0.43, "Se": 0.08}]}, "structure": {"cell": {"a": 4.152, "c": 5.847}, "sites": [["Zn", "2g", 0, 0.5, 0.2686], ["Te", "1a", 0, 0, 0], ["Se", "1c", 0.5, 0.5, 0.5]], "relaxed_in": "r²SCAN+rVV10", "starting_structure": "an ordered model of a disordered alloy, made by putting other elements into a structure from the Materials Project or the Crystallography Open Database and relaxing it with the learned potential PET-OMat", "slab": {"atoms": 24, "thickness_A": 24.9, "surface_cell": {"a": 4.15, "b": 5.85, "gamma": 90.0}}}, "ground_state": {"method": "r²SCAN+rVV10", "program": "dft", "energy_above_hull_meV_per_atom": 25, "magnetic_order": "none"}, "notes_on_the_results": {"notes": ["The values leave out spin–orbit coupling, which takes the crystal's gap from 1.47 to 1.24 eV, and can move both band edges.", "The remaining notes are on the crystal's structure and ground state.", "Another structure of this formula, one from Alexandria in space group I-42d, lies 11 meV per atom below the crystal."]}, "run_times": {"this_property": ["The learned potential PET-OMat, first guess at the structure, which DFT may not use (4 atoms): 7 s on 4 vCPUs (Intel Xeon).", "The learned potential PET-OMat, screening and relaxations of candidate slabs, 3 runs (at most 128 atoms): from 25 s (1 face) to 1.7 min (12 faces) on 16 vCPUs, summing to 2.5 min.", "r²SCAN+rVV10 relaxation in a fixed cell, 6 runs (cell with vacuum): from 12 s (16 atoms, 12 k-points, 4 steps) to 33 s (40 atoms, 6 k-points, 4 steps) on 16 vCPUs (AMD EPYC), summing to 1.9 min.", "r²SCAN+rVV10 single point, 8 runs: from 15 s (8 atoms, 1,200 k-points) to 71 s (32 atoms, 100 k-points, cell with vacuum) on 16 vCPUs (AMD EPYC), summing to 3.5 min.", "r²SCAN+rVV10 single point, 8 runs: from 8 s (4 atoms, 120 k-points) to 40 s (24 atoms, 16 k-points, cell with vacuum) on 4 vCPUs (AMD EPYC), summing to 3.0 min.", "r²SCAN+rVV10 single point with band energies, 3 runs (cell with vacuum): from 39 s (32 atoms, 16 k-points, bands at 24 k-points) to 78 s (40 atoms, 12 k-points, bands at 22 k-points) on 16 vCPUs (AMD EPYC), summing to 2.7 min.", "r²SCAN+rVV10 single point with band energies, 2 runs (4 atoms, bands at 1 k-point): 5 s (64 k-points) and 6 s (245 k-points) on 4 vCPUs (AMD EPYC).", "HSE06 single point with band energies (4 atoms, 245 k-points, bands at 2 k-points): 22 s on 16 vCPUs (AMD EPYC 7R43).", "HSE06 single point, 3 runs (cell with vacuum): from 1.9 min (16 atoms, 9 k-points) to 12 min (28 atoms, 6 k-points) on 16 vCPUs (AMD EPYC), summing to 21 min.", "Together these used 8.7 vCPU-hours.", "These runs were for 3 cuts of its faces together."]}}